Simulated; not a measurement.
{"formula": "Li15(NH)7(NH2)", "space_group": "Pc", "property": "effective masses", "method": {"name": "r²SCAN without spin–orbit coupling or phonons, as the bare bands' conductivity masses, averaged over each edge's carriers at 300 K", "program": "The DFT code and BoltzTraP2 26.3.1", "known_error": "We have no test on bands as narrow as its holes', whose masses depend strongly on the functional, and whose real carriers often hop as small polarons, while in our tests the electrons' masses of 12 semiconductors were 8% off HSE06's."}, "notes": ["A carrier's mass is the harmonic mean over directions.", "The distance to the next band is the least at one k-point, among the states within 0.1 eV of the edge.", "A density-of-states mass gives the effective density of states at 300 K, and can lie under the conductivity mass where a band isn't parabolic.", "The remaining notes are on the crystal's structure and ground state.", "The gap in r²SCAN is typically 20 to 30% too narrow, by our tests."], "values": {"electron_mass_mₑ": 0.62, "electron_masses_by_direction_mₑ": {"at 9° from [10−1]": 0.59, "along b": 0.62, "at 9° from [101]": 0.66}, "electron_density_of_states_mass_mₑ": 0.6, "effective_density_of_conduction_states_at_300_K_per_cm3": 1.2e+19, "conduction_bottom_at": "Γ", "distance_to_the_next_conduction_band_eV": 0.63, "hole_mass_mₑ": 4.9, "hole_masses_by_direction_mₑ": {"along c": 3.3, "along a": 5.6, "along b": 7.3}, "hole_density_of_states_mass_mₑ": 4.1, "effective_density_of_valence_states_at_300_K_per_cm3": 2.1e+20, "valence_top_at": "Γ", "distance_to_the_next_valence_band_eV": 0.0}, "structure": {"cell": {"a": 7.054, "b": 10.162, "c": 7.055, "beta": 91.18}, "sites": [["Li", "2a", 0, 0.0951, 0], ["Li", "2a", 0.0524, 0.3658, 0.5038], ["Li", "2a", 0.0582, 0.1319, 0.5117], ["Li", "2a", 0.0974, 0.4043, 0.0101], ["Li", "2a", 0.3016, 0.1121, 0.7385], ["Li", "2a", 0.3041, 0.3899, 0.7199], ["Li", "2a", 0.3124, 0.3915, 0.2942], ["Li", "2a", 0.5464, 0.3901, 0.0206], ["Li", "2a", 0.5594, 0.1279, 0.496], ["Li", "2a", 0.561, 0.2535, 0.777], ["Li", "2a", 0.5685, 0.3796, 0.5019], ["Li", "2a", 0.5971, 0.0961, 0.0076], ["Li", "2a", 0.8064, 0.1162, 0.2715], ["Li", "2a", 0.8182, 0.115, 0.7308], ["Li", "2a", 0.8489, 0.3576, 0.7597], ["N", "2a", 0.0474, 0.0039, 0.7513], ["N", "2a", 0.0749, 0.494, 0.756], ["N", "2a", 0.3159, 0.2563, 0.5203], ["N", "2a", 0.3178, 0.2614, 0.9742], ["N", "2a", 0.5432, 0.4861, 0.7588], ["N", "2a", 0.57, 0.0141, 0.7499], ["N", "2a", 0.79, 0.233, 0.9763], ["N", "2a", 0.8055, 0.2437, 0.5185], ["H", "2a", 0.1535, 0.0654, 0.2515], ["H", "2a", 0.1881, 0.2377, 0.915], ["H", "2a", 0.3113, 0.2, 0.399], ["H", "2a", 0.3244, 0.1999, 0.0884], ["H", "2a", 0.4535, 0.0469, 0.2451], ["H", "2a", 0.6775, 0.4749, 0.261], ["H", "2a", 0.7926, 0.2948, 0.3928], ["H", "2a", 0.8258, 0.2956, 0.0856], ["H", "2a", 0.9527, 0.451, 0.2483]], "relaxed_in": "r²SCAN", "starting_structure": "a calculated one from the Materials Project"}, "ground_state": {"method": "r²SCAN", "program": "dft", "energy_above_hull_meV_per_atom": 5, "magnetic_order": "none"}, "run_times": {"this_property": ["r²SCAN single point with band energies, 5 runs (64 atoms, 24 k-points): from 35 s (bands at 39 k-points) to 2.0 min (bands at 320 k-points) on 16 vCPUs, summing to 7.1 min.", "BoltzTraP2, band interpolation and Boltzmann transport (64 atoms, 11 bands, 488 irreducible k-points): 4 s on 4 vCPUs (Intel Xeon).", "Together these used 1.9 vCPU-hours."]}}